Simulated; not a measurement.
{"formula": "IrF3", "space_group": "C2/m", "property": "refractive index and optical absorption", "method": {"name": "r²SCAN+rVV10 by independent particles, moved to HSE06's gap, without excitons, local fields, phonons or spin–orbit coupling", "program": "dft", "known_error": "In our tests on 54 crystals with direct gaps over 1.2 eV, it missed the refractive index measured below the gap by 3% on average, while Abbe numbers were about a quarter too high, and absorption near the edge was often only half the measured."}, "notes": ["Local fields would lower the index and the absorption most for light polarised perpendicular to its layers. In our tests on four layered semiconductors, that index less the one within the layers was 0.2 to 0.6 too high, so a large birefringence may be half the real one, and a small one many times too small or of the wrong sign. If p, d or f levels of Ir form a band edge, spin–orbit coupling mixes them, which can brighten a weak or forbidden transition, though not one that parity forbids, and can shrink the spread between polarisations.", "If this gap lies between the filled and the empty d levels of Ir, excitations within that shell can absorb light far below it.", "The onsets share the error of HSE06's gap. We have no test on such crystals, and in our tests on nine compounds of Pd, Pt or Ir without moments, none an oxide, fluoride or chloride, HSE06 missed the measured gap by 0.3 eV on average, either way.", "Coordinates of k are in the reciprocal axes of the conventional cell.", "The remaining notes are on the crystal's structure and ground state.", "In our tests on compounds of Rh, Ir, Pd, Pt or Au with oxygen or a halogen, the gap in r²SCAN+rVV10 was typically 30 to 50% narrower than HSE06's, which may itself be too wide."], "caution": "Some of these results are doubtful; see the notes after them.", "values": {"refractive_index_at_long_wavelengths": 1.77, "electronic_permittivity": 3.12, "refractive_index_at_589_nm": 1.8, "refractive_index_at_589_nm_by_polarisation": {"perpendicular to the ab plane": 1.68, "along a": 1.85, "along b": 1.85}, "birefringence_at_long_wavelengths": 0.147, "birefringence_at_589_nm": 0.168, "abbe_number": 32, "onset_of_direct_absorption_at_1_per_μm_eV": 3.99, "onset_above_band_gap_eV": 0.28, "onset_of_direct_absorption_at_10_per_μm_eV": 4.4, "direct_absorption_at_589_nm_per_μm": 0, "efficiency_of_an_ideal_solar_cell_0.5_μm_thick_by_direct_absorption_percent": 0.0}, "structure": {"cell": {"a": 5.395, "b": 9.335, "c": 4.595, "beta": 113.08}, "sites": [["Ir", "4g", 0, 0.1665, 0], ["F", "4i", 0.2299, 0, 0.2341], ["F", "8j", 0.2483, 0.1736, 0.7664]], "relaxed_in": "r²SCAN+rVV10", "starting_structure": "a calculated one from the Open Quantum Materials Database"}, "ground_state": {"method": "r²SCAN+rVV10", "program": "dft", "energy_above_hull_meV_per_atom": 102, "magnetic_order": "none"}, "notes_on_the_results": {"notes": ["Every transition is moved up by 1.66 eV, which makes the least direct gap 3.96 eV, as in HSE06. The band gap in HSE06 is 3.71 eV, and without phonons nothing is absorbed between the two.", "The transition across r²SCAN+rVV10's least direct gap, at a point near k = (0.54, 0, −0.19), is weak: its Kane energy 2|p|²/m is 0.04 eV, as a mean over polarisations. No transition at that point up to 3.0 eV higher has a mean Kane energy of 1 eV.", "Some polarisation reaches 1 per μm at 3.96 eV, and at 4.21 eV all of them do, a spread of 0.25 eV. The first polarisation lies at 22° from a and the last nearly perpendicular to the ab plane, 64° apart.", "Up to 11 eV, the mean ε₂, smoothed by 0.1 eV, has peaks of 1.7 at 5.0 eV and 8.5 at 9.7 eV.", "Spin–orbit coupling, which is left out, narrows the least direct gap by 0.12 eV, and may move the onsets by as much.", "The remaining notes are on the crystal's structure and ground state.", "The crystal lies 102 meV per atom above another structure of this formula, a measured one (COD 2310601) in space group R-3c."]}, "run_times": {"this_property": ["HSE06 single point with band energies (8 atoms, 105 k-points, bands at 8 k-points): 16 s on 16 vCPUs (Intel Xeon).", "r²SCAN+rVV10 single point with independent-particle optics (8 atoms, 162 k-points, 72 bands, k·p interpolation between the k-points): 32 s on 4 vCPUs (Intel Xeon).", "r²SCAN+rVV10 single point with independent-particle optics (8 atoms, 162 k-points, 1 k-point for the optics, 22 empty bands): 20 s on 4 vCPUs (Intel Xeon).", "Together these used 7.7 vCPU-minutes."]}}